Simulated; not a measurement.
{"formula": "AlSiP3", "space_group": "Pnma", "property": "point defect", "of": {"defect": "Se on P's site", "site": ["P", "4c", 0.1136, 0.25, 0.0878]}, "method": {"name": "r²SCAN supercell at one k-point, searched from several starting structures in PBEsol, corrected for its size, and set against HSE06's band edges", "program": "VASP 6.6.1, with our DFT code for the band edges and the permittivity, and pydefect 0.10.1 for the correction", "known_error": "Twenty donors' levels were 0.15 eV from measured ones on average, but the seven deeper than 0.1 eV were 0.4 off and the worst 1.4; formation energies were 0.5 eV off for Schottky and Frenkel pairs, nearly all in halides, and a like calculation of neutral oxygen vacancies was 0.8 eV off."}, "notes": ["Only the nearest neighbours are listed, so longer bonds may be left out."], "structure": {"cell": {"a": 5.886, "b": 9.886, "c": 6.114}, "sites": [["Al", "4a", 0, 0, 0], ["Si", "4c", 0.0001, 0.25, 0.4378], ["P", "4c", 0.1136, 0.25, 0.0878], ["P", "8d", 0.1101, 0.0588, 0.6068]], "relaxed_in": "r²SCAN", "starting_structure": "a measured one from the Crystallography Open Database"}, "values": {"host_band_gap_eV": 0.87, "stable_charges": [1, 0], "transition_levels": [{"charges": "+1/0", "above_valence_band_eV": 0.86, "below_conduction_band_eV": 0.01, "kind": "shallow donor"}], "formation_energy_with_fermi_level_at_valence_band_top_eV": {"+1": 0.1, "0": 0.96, "-1": 2.19}, "formation_energy_with_fermi_level_in_mid_gap_eV": 0.54, "growth_for_these_energies": {"favours_the_defect": "most", "chemical_potentials_from_elements_at_0_K_eV": {"Se": -0.76, "P": -0.11}, "in_equilibrium_with": ["the phases into which the crystal would decompose, in its place", "solid AlP from the Materials Project", "solid SiP₂ from the Materials Project", "solid Al₂Se₃ from the Materials Project", "solid SiP from the Materials Project"]}}, "ground_state": {"method": "r²SCAN", "program": "our DFT code", "energy_above_hull_meV_per_atom": 12, "magnetic_order": "none"}, "notes_on_the_results": {"notes": ["Charges from +1 to −1 were calculated, in a supercell of 80 atoms whose images lie 11.8 Å apart. There, at one mean-value k-point, away from Γ, VASP relaxed 13 defect structures with PBEsol, and then, with r²SCAN, the best at each charge that the defect held. A relaxation stops, often at its first step in the second functional, once it is predicted to gain under 4 meV more in the first or 8 meV in the second, and that gain is counted. One that runs out of steps may have up to 50 meV left. The size correction (after Kumagai and Oba) uses a static permittivity of 15 to 22 by axis. Of two sites it is on the one that is lowest at a charge of +1, by 0.46 eV in PBEsol. Its other charges were started only there, and on another site its levels may differ.", "Aligned by the mean electrostatic potential, HSE06's valence-band top lies 0.26 eV below r²SCAN's, and its conduction-band bottom 0.08 eV above r²SCAN's, whose gap is 0.53 eV with the supercell's settings. Unless it is said below, a deep level stays put while those edges move, so its depth changes by that edge's shift.", "The level (+1/0) is shallow: no deeper state of its electron was found by a search that began in PBEsol, and a hydrogen-like model with a calculated band mass of 0.31 free-electron masses binds it by roughly 0.014 eV. No negative state was found to be stable in the gap (though the crossing (+1/−1) lies only 0.17 eV inside the conduction band).", "At a charge of +1, it has 2 Si at 2.35 to 2.40 Å and 2 Al at 2.83 Å, where P had 2 Si at 2.24 to 2.28 Å and 2 Al at 2.62 Å.", "At a charge of −1 it or the atoms near it can rearrange, but the best such structure that was found misses being stable by 0.35 eV where it comes nearest: it has 1 Si at 2.29 Å and 2 Al at 2.68 Å, where P had 2 Si at 2.24 to 2.28 Å and 2 Al at 2.62 Å (of which 1 Si is now 3.62 Å away), and one Si atom has moved 1.4 Å away from the defect's site.", "These energies put the crystal 12 meV per atom above its competing phases of other formulas, which is within the functional's error, so it is taken as level with them, which narrows the chemical potentials' range or fixes them.", "The remaining notes are on the crystal's structure and ground state.", "At its size, the gap in r²SCAN is typically 20 to 40% too narrow, by our tests, and can be under half the real one."]}, "run_times": {"this_property": ["Our DFT code, r²SCAN single point (20 atoms, 36 k-points): 7 s on 4 vCPUs (AMD EPYC).", "Our DFT code, HSE06 single point with band energies (20 atoms, 75 k-points, bands at 6 k-points): 4.6 min on 16 vCPUs (AMD EPYC).", "Our DFT code, r²SCAN single point with band energies (20 atoms, 75 k-points, bands at 4 k-points): 11 s on 4 vCPUs (AMD EPYC).", "Our DFT code, r²SCAN DFPT Γ-point phonons, permittivity and Born charges with their ground state (20 atoms, 48 k-points, 280-point k-mesh for the density and further k-points of its own for the field's response): 88 s on 16 vCPUs (AMD EPYC).", "pydefect, finite-size charge corrections, 12 runs: 2 to 3 s each on 4 vCPUs (AMD EPYC), summing to 35 s.", "Its runs, timed or not, include those on the perfect crystal, and any on an element, but not those behind its hull of competing phases."]}}